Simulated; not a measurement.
{"formula": "C6H4N4O3Zn", "space_group": "P2_1/c", "property": "point defect", "of": {"defect": "Cl on O's site", "site": ["O", "4e", 0.2884, 0.5469, 0.699]}, "method": {"name": "HSE06 supercell at one k-point, with the atoms held where r²SCAN+rVV10 left them after a search in PBEsol, and corrected for its size", "program": "VASP 6.6.1, with our DFT code for the band gap and the permittivities, and pydefect 0.10.1 for the correction"}, "notes": ["Charges from +3 to −1 were calculated, in a supercell of 144 atoms whose images lie 10.0 Å apart. There, at one mean-value k-point, away from Γ, VASP relaxed 18 defect structures with PBEsol, and then, with r²SCAN+rVV10, the best at each charge that the defect held. A relaxation stops, often at its first step in the second functional, once it is predicted to gain under 4 meV more in the first or 8 meV in the second, and that gain is counted. One that runs out of steps may have up to 50 meV left. The size correction (after Kumagai and Oba) uses a static permittivity of 3.8 to 5.2 by axis. Of three sites it is on the one that is lowest at a charge of +1, by 0.48 and 0.49 eV in PBEsol. Its other charges were started only there, and on another site its levels may differ.", "Only the nearest neighbours are listed, so longer bonds may be left out.", "The remaining notes are on the crystal's structure and ground state.", "r²SCAN makes azides too stable beside N₂. So an azide can seem stable though the real one would release energy by giving off N₂.", "The gap in r²SCAN+rVV10 is typically 20 to 30% too narrow, by our tests."], "caution": "Some of these results are doubtful; see the notes after them.", "values": {"host_band_gap_eV": 4.22, "stable_charges": [1, 0, -1], "transition_levels": [{"charges": "+1/0", "above_valence_band_eV": 1.57, "below_conduction_band_eV": 2.66}, {"charges": "0/-1", "above_valence_band_eV": 1.87, "below_conduction_band_eV": 2.36}]}, "structure": {"cell": {"a": 8.023, "b": 6.039, "c": 15.501, "beta": 99.05}, "sites": [["Zn", "4e", 0.0827, 0.0982, 0.2287], ["C", "4e", 0.1175, 0.6396, 0.9123], ["C", "4e", 0.1983, 0.7058, 0.5627], ["C", "4e", 0.2103, 0.6235, 0.0042], ["C", "4e", 0.3161, 0.0552, 0.5295], ["C", "4e", 0.397, 0.6174, 0.1684], ["C", "4e", 0.41, 0.0563, 0.6126], ["O", "4e", 0.0068, 0.7109, 0.3964], ["O", "4e", 0.1616, 0.5051, 0.8585], ["O", "4e", 0.2884, 0.5469, 0.699], ["N", "4e", 0.1285, 0.0899, 0.7757], ["N", "4e", 0.2472, 0.0575, 0.8327], ["N", "4e", 0.291, 0.7124, 0.6431], ["N", "4e", 0.3609, 0.022, 0.8852], ["H", "4e", 0.1207, 0.56, 0.5482], ["H", "4e", 0.3265, 0.1884, 0.484], ["H", "4e", 0.4689, 0.63, 0.2333], ["H", "4e", 0.4964, 0.1898, 0.634]], "relaxed_in": "r²SCAN+rVV10", "starting_structure": "a measured one from the Crystallography Open Database"}, "ground_state": {"method": "r²SCAN+rVV10", "program": "our DFT code", "energy_above_hull_meV_per_atom": 365, "magnetic_order": "none"}, "notes_on_the_results": {"notes": ["VASP then ran HSE06 on three of the defect's structures and on the perfect cell, with the atoms held. Those are the states that were stable in r²SCAN or might become so, and the hybrid hasn't tested any other charge. The valence-band top is the perfect cell's highest level, moved by r²SCAN's step from its k-point to the true top, and the gap of 4.2 eV is HSE06's by our DFT code.", "As the Fermi level rises through the gap, the defect's charge goes from +1 to 0, then −1. (+1/0) lies 1.57 eV above the valence-band top and 2.66 eV below the conduction-band bottom. (0/−1) lies 1.87 eV above the valence-band top and 2.36 eV below the conduction-band bottom.", "Counting from the valence-band top, the study from r²SCAN+rVV10's energies, in the same gap, has (+1/0) at 1.31 eV; (0/−1) at 1.77 eV.", "At a charge of +1, it has 1 N at 1.71 Å, where O had 1 N at 1.32 Å, and lies 0.8 Å off the site, and one Zn atom has moved 0.7 Å away from the defect's site. At a charge of 0, with one unpaired electron and 84% of the atoms' spin on one N and one Cl, it has 1 Zn at 2.27 Å, 1 N at 2.28 Å and 2 H at 2.51 to 2.62 Å, where O had 1 N at 1.32 Å, 1 Zn at 1.99 Å and 1 H at 2.32 Å, and lies 0.8 Å off the site, and one O atom has moved 1.1 Å away from the defect's site. At a charge of −1, it has 1 Zn at 2.20 Å and 1 H at 2.35 Å, where O had 1 N at 1.32 Å, 1 Zn at 1.99 Å and 1 H at 2.32 Å (of which 1 N is now 2.88 Å away), and lies 0.5 Å off the site, and 2 H atoms have moved 1.3 to 1.6 Å off their sites.", "At a charge of +1, HSE06 leaves a force of 0.8 eV/Å, net of any in the perfect cell, on an atom, so that state might gain up to some tenths of an eV by relaxing.", "HSE06 often makes so wide a gap too narrow, by a few tenths of an eV or, in the widest, by over 2 eV, so levels may lie further from one edge or both than is given, and one just inside the true gap may be missed."], "on_the_method": {"known_error": "Twenty donors' levels were 0.13 eV from measured ones on average, but the eight deeper than 0.1 eV were 0.3 off and the worst 1.2."}}, "run_times": {"this_property": ["Our DFT code, r²SCAN single point, 2 runs (72 atoms): 9 s (12 k-points) and 19 s (48 k-points) on 16 vCPUs (AMD EPYC).", "Our DFT code, r²SCAN single point with band energies, 4 runs (72 atoms): from 14 s (32 k-points, bands at 4 k-points) to 33 s (12 k-points, bands at 61 k-points) on 16 vCPUs (AMD EPYC), summing to 99 s.", "Our DFT code, HSE06 single point with band energies (72 atoms, 9 k-points, bands at 5 k-points): 7.0 min on 16 vCPUs (AMD EPYC).", "Our DFT code, r²SCAN DFPT Γ-point phonons, permittivity and Born charges with their ground state (72 atoms, 12 k-points, further k-points of its own for the field's response): 4.0 min on 16 vCPUs (AMD EPYC).", "pydefect, finite-size charge corrections, 20 runs: 2 to 3 s each on 4 vCPUs, summing to 47 s.", "Its runs, timed or not, include those on the perfect crystal, and the semilocal search for the defect's structures."]}}